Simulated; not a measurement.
{"formula": "HgZnTe2", "space_group": "Pna2_1", "property": "phonon spectrum", "method": {"name": "harmonic phonons by finite displacements in r²SCAN+rVV10", "program": "The DFT code for the forces and phonopy 4.13 for the interpolation, with our own scripts for the force constants and sums", "known_error": "In our tests of r²SCAN on insulators without moments, the highest optical frequency at Γ, without any longitudinal shift, was typically 1.3% from the measured one (91 crystals) and the entropy at 298 K 1.2% (62), with nine in ten within about 6 and 4%, but one soft polar mode was 30% too low."}, "notes": ["The force constants are from frozen waves at 8 distinct wavevectors, on a superlattice that is at least 14 Å across.", "The LO–TO splitting is from Born charges and ε∞ found by perturbation theory with r²SCAN.", "The optical frequencies at Γ are without the shift of the longitudinal modes.", "The sums over the modes are given whether or not the crystal survives to each temperature, and leave out anharmonicity and thermal expansion.", "An instability between the calculated wavevectors could be missed, as could a weak one to a uniform strain.", "The Debye temperature is that of a Debye spectrum with the same mean frequency, and can lie far from the usual one, which rests on the sound waves.", "The dispersion's lines are in the reciprocal axes of the conventional cell, and run from Γ up to the wave that doubles the primitive cell. A point with * is interpolated, which is least sure for the lowest branches, and can make a real mode imaginary. At ζ = 0 the longitudinal modes have their shift for that direction.", "Wavevectors q are in the reciprocal axes of the conventional cell.", "The values leave out spin–orbit coupling.", "The remaining notes are on the crystal's structure and ground state.", "The ground state's two gaps alone don't show whether spin–orbit coupling has inverted the bands.", "Without spin–orbit coupling, a narrow gap in r²SCAN+rVV10 of a compound of Sb, Te, Hg or Tl can be too wide as well as too narrow.", "With spin–orbit coupling a gap in r²SCAN+rVV10 is usually too narrow, unless the bands are inverted, so it needn't be nearer the real one than the gap without."], "structure": {"cell": {"a": 7.673, "b": 8.883, "c": 7.317}, "sites": [["Hg", "4a", 0.0865, 0.1242, 0], ["Zn", "4a", 0.079, 0.6255, 0.0032], ["Te", "4a", 0.0714, 0.6139, 0.6428], ["Te", "4a", 0.0948, 0.1362, 0.6148]], "relaxed_in": "r²SCAN+rVV10", "starting_structure": "a calculated one from the Alexandria database"}, "values": {"has_imaginary_modes": false, "highest_frequency_cm-1": 194, "optical_frequencies_at_gamma_cm-1": [22, 22, 23, 24, 33, 33, 39, 39, 39, 43, 47, 54, 56, 56, 88, 88, 105, 108, 109, 113, 118, 123, 124, 124, 125, 129, 129, 132, 134, 135, 138, 140, 144, 166, 171, 174, 174, 175, 176, 178, 180, 180, 182, 182, 183], "highest_longitudinal_frequency_at_gamma_cm-1": 194, "frequencies_at_zone_boundary_cm-1": {"q = (1/2, 0, 0)": [20, 20, 22, 22, 26, 26, 29, 29, 32, 32, 38, 38, 50, 50, 55, 55, 69, 69, 98, 98, 109, 109, 113, 113, 125, 125, 128, 128, 128, 128, 134, 134, 136, 136, 143, 143, 170, 170, 172, 172, 177, 177, 180, 180, 182, 182, 187, 187], "q = (0, 0, 1/2)": [22, 22, 22, 22, 25, 25, 26, 26, 36, 36, 36, 36, 50, 50, 51, 51, 77, 77, 102, 102, 107, 107, 116, 116, 127, 127, 128, 128, 131, 131, 131, 131, 137, 137, 143, 143, 172, 172, 174, 174, 175, 175, 181, 181, 181, 181, 185, 185], "q = (0, 1/2, 1/2)": [22, 22, 28, 28, 29, 29, 36, 36, 37, 37, 40, 40, 52, 52, 56, 56, 79, 79, 90, 90, 110, 110, 114, 114, 126, 126, 127, 127, 132, 132, 134, 134, 137, 137, 138, 138, 172, 172, 174, 174, 178, 178, 180, 180, 181, 181, 184, 184], "q = (0, 1/2, 0)": [23, 23, 24, 24, 31, 31, 33, 33, 37, 37, 46, 46, 51, 51, 55, 55, 62, 62, 100, 100, 105, 105, 112, 112, 122, 122, 127, 127, 132, 132, 134, 134, 136, 136, 142, 142, 170, 170, 173, 173, 175, 175, 181, 181, 182, 182, 188, 188], "q = (1/2, 0, 1/2)": [23, 23, 23, 23, 29, 29, 29, 29, 35, 35, 35, 35, 50, 50, 50, 50, 90, 90, 90, 90, 110, 110, 110, 110, 128, 128, 128, 128, 132, 132, 132, 132, 140, 140, 140, 140, 174, 174, 174, 174, 178, 178, 178, 178, 183, 183, 183, 183], "q = (1/2, 1/2, 1/2)": [26, 26, 26, 26, 32, 32, 33, 33, 38, 38, 41, 41, 52, 52, 52, 52, 93, 93, 95, 95, 105, 105, 105, 105, 125, 125, 126, 126, 132, 132, 133, 133, 140, 140, 140, 140, 174, 174, 175, 175, 178, 178, 179, 179, 181, 181, 183, 183], "q = (1/2, 1/2, 0)": [26, 26, 26, 26, 30, 30, 34, 34, 36, 36, 42, 42, 53, 53, 54, 54, 76, 76, 87, 87, 110, 110, 112, 112, 123, 123, 127, 127, 133, 133, 134, 134, 137, 137, 139, 139, 170, 170, 171, 171, 180, 180, 180, 180, 183, 183, 184, 184]}, "dispersion_cm-1": {"(ζ, 0, 0)": {"ζ = 0": [0, 0, 0, 22, 22, 23, 24, 33, 33, 39, 39, 39, 45, 47, 54, 56, 56, 88, 88, 105, 108, 109, 113, 118, 123, 124, 124, 125, 129, 132, 134, 135, 137, 138, 140, 145, 166, 171, 174, 174, 175, 176, 178, 180, 180, 182, 182, 194], "ζ = 1/4*": [14, 14, 22, 23, 24, 28, 30, 32, 32, 35, 37, 39, 44, 49, 52, 53, 57, 87, 93, 99, 109, 109, 113, 116, 124, 124, 125, 126, 129, 131, 134, 135, 137, 138, 138, 145, 167, 171, 172, 173, 175, 178, 180, 180, 181, 182, 182, 192], "ζ = 1/2": [20, 20, 22, 22, 26, 26, 29, 29, 32, 32, 38, 38, 50, 50, 55, 55, 69, 69, 98, 98, 109, 109, 113, 113, 125, 125, 128, 128, 128, 128, 134, 134, 136, 136, 143, 143, 170, 170, 172, 172, 177, 177, 180, 180, 182, 182, 187, 187]}, "(0, ζ, 0)": {"ζ = 0": [0, 0, 0, 22, 22, 23, 24, 33, 33, 39, 39, 39, 43, 47, 54, 56, 58, 88, 88, 105, 109, 113, 113, 118, 123, 124, 124, 125, 129, 129, 132, 135, 135, 137, 142, 144, 166, 174, 174, 175, 176, 176, 178, 180, 182, 182, 183, 190], "ζ = 1/4*": [13, 14, 23, 27, 28, 29, 29, 34, 34, 36, 37, 42, 46, 49, 54, 56, 58, 76, 96, 105, 106, 109, 111, 117, 122, 124, 126, 127, 130, 131, 131, 135, 136, 137, 142, 143, 168, 173, 173, 174, 175, 175, 180, 181, 182, 182, 185, 190], "ζ = 1/2": [23, 23, 24, 24, 31, 31, 33, 33, 37, 37, 46, 46, 51, 51, 55, 55, 62, 62, 100, 100, 105, 105, 112, 112, 122, 122, 127, 127, 132, 132, 134, 134, 136, 136, 142, 142, 170, 170, 173, 173, 175, 175, 181, 181, 182, 182, 188, 188]}, "(0, 0, ζ)": {"ζ = 0": [0, 0, 0, 22, 22, 23, 24, 33, 33, 39, 39, 39, 43, 48, 56, 56, 56, 88, 88, 105, 108, 112, 113, 118, 123, 124, 124, 125, 129, 129, 134, 135, 137, 138, 140, 144, 170, 171, 174, 174, 175, 176, 178, 180, 181, 182, 183, 192], "ζ = 1/4*": [15, 15, 22, 23, 24, 25, 29, 30, 34, 37, 37, 39, 46, 48, 51, 53, 55, 91, 94, 106, 108, 110, 110, 116, 125, 126, 126, 126, 129, 131, 134, 135, 136, 139, 141, 142, 172, 172, 174, 175, 175, 176, 179, 180, 181, 182, 182, 190], "ζ = 1/2": [22, 22, 22, 22, 25, 25, 26, 26, 36, 36, 36, 36, 50, 50, 51, 51, 77, 77, 102, 102, 107, 107, 116, 116, 127, 127, 128, 128, 131, 131, 131, 131, 137, 137, 143, 143, 172, 172, 174, 174, 175, 175, 181, 181, 181, 181, 185, 185]}}, "density_of_states": {"bin_width_cm-1": 10, "percent_of_modes": [0, 1, 12, 11, 4, 7, 1, 1, 2, 3, 5, 4, 9, 13, 3, 0, 1, 14, 10, 0]}, "mean_frequency_cm-1": 106, "mean_frequency_by_element_cm-1": {"Hg": 60, "Zn": 137, "Te": 113}, "debye_temperature_of_the_mean_frequency_K": 203, "widest_gap_cm-1": 21, "branch_groups": [{"branches": 36, "range_cm-1": [0, 145], "kinetic_energy_percent": {"Te": 54, "Hg": 33, "Zn": 13}}, {"branches": 12, "range_cm-1": [166, 194], "kinetic_energy_percent": {"Zn": 62, "Te": 38}}], "zero_point_energy_meV_per_atom": 19.7, "vibrational_free_energy_meV_per_atom": {"50 K": 17, "100 K": 9, "200 K": -23, "298 K": -67, "600 K": -245, "1000 K": -540}, "vibrational_entropy_J_per_K_mol_atoms": {"50 K": 10.9, "100 K": 22.4, "200 K": 37.7, "298 K": 47.3, "600 K": 64.5, "1000 K": 77.1}, "isochoric_heat_capacity_J_per_K_mol_atoms": {"50 K": 12.9, "100 K": 20.0, "200 K": 23.5, "298 K": 24.3, "600 K": 24.8, "1000 K": 24.9}, "isochoric_specific_heat_at_298_K_J_per_g_K": 0.186, "mean_on_site_force_constant_N_per_m": {"Hg": 64, "Zn": 84, "Te": 114}, "rms_displacement_along_one_axis_at_298_K_Å": {"Hg": 0.176, "Zn": 0.14, "Te": 0.127}, "rms_displacement_along_one_axis_at_0_K_Å": {"Hg": 0.047, "Zn": 0.051, "Te": 0.041}, "rms_displacement_by_axis_at_298_K_Å": {"Hg": {"a": 0.178, "b": 0.176, "c": 0.173}, "Zn": {"a": 0.14, "b": 0.14, "c": 0.138}, "Te": {"a": 0.129, "b": 0.127, "c": 0.125}}}, "ground_state": {"method": "r²SCAN+rVV10", "program": "dft", "energy_above_hull_meV_per_atom": 8, "magnetic_order": "none"}, "notes_on_the_results": {"notes": ["The zone's boundary is listed only where a wave doubles the cell. The softest mode there has 64% of its kinetic energy on Hg and 32% on Te. Hg moves furthest.", "The remaining notes are on the crystal's structure and ground state.", "Another structure of this formula, one built by analogy in space group I-42d, lies 5 meV per atom below the crystal."]}, "run_times": {"this_property": ["r²SCAN+rVV10 single point, 109 runs: from 38 s (16 atoms, 128 k-points) to 4.5 min (32 atoms, 64 k-points) on 16 vCPUs, summing to 3.2 h.", "r²SCAN DFPT permittivity and Born charges with their ground state (16 atoms, 96 k-points, further k-points of its own for the field's response): 5.3 min on 16 vCPUs (Intel Xeon).", "phonopy, phonon spectrum and thermal properties from given force constants (16 atoms): 2 s on 4 vCPUs (AMD EPYC).", "phonopy, phonon density of states from given force constants (16 atoms): 1 s on 4 vCPUs (AMD EPYC).", "phonopy, phonon dispersion from given force constants (16 atoms): 1 s on 4 vCPUs (AMD EPYC).", "Together these used 52 vCPU-hours."]}}